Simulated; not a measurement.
{"formula": "AgGaSeS", "space_group": "I2_12_12_1", "property": "piezoelectric response", "method": {"name": "r²SCAN, from the Berry phases and stresses of strained cells, the Born charges and the vibrations at Γ, at 0 K", "program": "dft", "known_error": "In our tests of r²SCAN on three crystals like wurtzite, d₃₃ was 2 to 20% from the measured one, and a soft crystal's coefficients, or those whose electrons' and atoms' parts largely cancel, can be much further off."}, "notes": ["The coefficients are the independent ones of one domain, in Voigt's notation, with x along a and y in the plane of a and b. e is for a held strain, and d for a free crystal.", "The remaining notes are on the crystal's structure and ground state.", "r²SCAN puts Cu's and Ag's filled d levels too high, so such a compound's gap is typically 0.6 to 1.1 eV too narrow, and can close."], "caution": "Some of these results are doubtful; see the notes after them.", "values": {"largest_longitudinal_e_C_per_m2": null, "largest_longitudinal_d_pC_per_N": null, "largest_shear_d_pC_per_N": null, "size_of_hydrostatic_d_pC_per_N": null, "largest_longitudinal_g_mV_m_per_N": null, "largest_thickness_coupling_k2_percent": null, "largest_shear_thickness_coupling_k2_percent": null, "largest_clamped_film_e31f_C_per_m2": null, "largest_harvesting_figure_GPa": null, "e_C_per_m2": null, "d_pC_per_N": null}, "structure": {"cell": {"a": 5.77, "b": 5.988, "c": 10.69}, "sites": [["Ag", "4c", 0, 0.25, 0.1057], ["Ga", "4c", 0, 0.25, 0.6228], ["Se", "4a", 0.2737, 0, 0.25], ["S", "4b", 0.25, 0.5466, 0]], "relaxed_in": "r²SCAN", "starting_structure": "a calculated one from the Open Quantum Materials Database"}, "ground_state": {"method": "r²SCAN", "program": "dft", "energy_above_hull_meV_per_atom": 4, "magnetic_order": "none"}, "notes_on_the_results": {"notes": ["The numbers that follow are only as calculated, and are too unsure to count as results. A small error in the forces would change the coefficients e by more than a quarter, mostly through the vibration at 15 cm⁻¹. That vibration's kinetic energy is 75% Ag and 15% Se.", "Piezoelectric stress coefficients, with x along a and y in the plane of a and b: e₁₄ = −0.25, e₂₅ = −0.62 and e₃₆ = −0.08 C/m². Strain coefficients, for a free crystal, as calculated but too unsure to count: d₁₄ = −10.2, d₂₅ = −123 and d₃₆ = −2.6 pC/N.", "Elastic constants, with the atoms free and no field: C₁₁ = 74.8, C₁₂ = 54.4, C₁₃ = 51.8, C₂₂ = 88.8, C₂₃ = 56.8, C₃₃ = 72.6, C₄₄ = 24.3, C₅₅ = 5.0 and C₆₆ = 29.4 GPa.", "The longitudinal e is largest in size along (x, y, z) = (0.58, 0.58, 0.58), at −0.36 C/m². Of that, +0.69 comes from the electrons with the atoms held, and −1.05 from the atoms' shifts.", "The coupling k² of a plate's longitudinal thickness vibration is too unsure to count as a result, since a strain or a vibration is so soft that a small error in its stiffness would change it by more than a quarter. A shear thickness vibration's k² is too unsure to count as a result, since a small error in the forces would change it by more than a quarter.", "A clamped film's transverse coefficient e₃₁,f is too unsure to count as a result, since a small error in the forces would change it by more than a quarter.", "The strain coefficients d are too unsure to count one by one, since together they would change by more than a quarter with C₁₁, C₂₂, … C₆₆ each 1 GPa stiffer and the vibrations stiffer by their likely error. Most of that change comes from the vibrations, the lowest of which is at 15 cm⁻¹. So stiffened, the largest longitudinal d would be 7.0 pC/N, a plate's largest voltage coefficient g would be 76.0 mV m/N and the largest shear coefficient would be 24.8 pC/N. The crystal isn't polar, so an equal pressure on all sides gives no polarisation.", "Those oversensitive figures came out as follows: the longitudinal k² 1.5%, the shear k² 14.1%, e₃₁,f 0.74 C/m², e₃₁,f²/ε 5.7 GPa, the largest longitudinal d 26.2 pC/N, a plate's largest g 235.2 mV m/N and the largest shear coefficient 123.5 pC/N.", "The lowest vibration at Γ, at 15 cm⁻¹, is too near zero to tell whether the crystal would distort."]}, "run_times": {"this_property": ["r²SCAN DFPT Γ-point phonons, permittivity and Born charges with their ground state (8 atoms, 128 k-points, 480-point k-mesh for the field's response in a reduced basis): 12 min on 16 vCPUs (Intel Xeon).", "r²SCAN single point with Berry-phase polarisation, 7 runs (8 atoms, 6×6×6 k-mesh): 73 to 96 s each on 4 vCPUs (AMD EPYC), summing to 10 min.", "Together these used 3.9 vCPU-hours."]}}